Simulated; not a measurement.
{"formula": "CuAu4Zn4", "space_group": "I4/mmm", "property": "orbital make-up of the electronic states", "method": {"name": "r²SCAN, with Löwdin's projections of the states", "program": "our DFT code", "known_error": "In our tests on 61 crystals, our DFT code and VASP agreed within 0.05 eV on a centre and 1 point on a share nine times in ten, but another choice of orbitals often changes a share by 10 to 60% of itself, and typically moves a centre by 0.1 eV, or by 0.3 for an early metal's d and 0.7 for a metal's p."}, "notes": ["Our DFT code projects the states on free atoms' orbitals, made orthogonal by Löwdin's method, and our own script averages over energy, so counts and shares are approximate.", "A shell's centre is the mean energy of the middle 80% of its filled states, over all its element's atoms, and its marks are the means around their 10% and 90% points. Its count includes its share of the bonds, so a formally empty shell has one too.", "In our tests against measurement (in arXiv:1505.05245 and arXiv:2007.11150), r²SCAN put the d states of Zn and Cd 1.6 to 3.2 eV too high.", "Energies are from the Fermi level, and states are counted down to −12 eV, or −17 for Zn 3d. A shell may have gaps between its marks, so its centre is a mean and needn't be a level. Weight in a distant band can pull a mark far out, and the centre too.", "Densities of states are of both spins, and are converged to about 5%, except beside narrow peaks and in dips. Those at the Fermi level are averaged over about 0.1 eV, so beside a steep edge they take in its tail.", "These states are calculated without spin–orbit coupling, which would split Au 5d."], "caution": "Some of these results are doubtful; see the notes after them.", "values": {"filled_shells": {"Cu 3d": {"electrons_per_atom": 9.8, "centre_eV": -3.06, "lower_mark_eV": -4.8, "upper_mark_eV": -2.4}, "Au 5d": {"electrons_per_atom": 9.8, "centre_eV": -5.04, "lower_mark_eV": -7.0, "upper_mark_eV": -3.3}, "Zn 3d": {"electrons_per_atom": 10.0, "centre_eV": -7.9, "lower_mark_eV": -8.3, "upper_mark_eV": -6.9}}, "states_at_the_fermi_level_per_eV_per_atom": 0.27, "mean_states_per_eV_per_atom_in_ranges_from_the_fermi_level": {"−1.5 to 0 eV": 0.28, "−0.3 to 0 eV": 0.27, "0 to 0.3 eV": 0.26, "0 to 1.5 eV": 0.25}, "shares_at_the_fermi_level_percent": {"Au 5d": 11, "Cu 3d": 3, "Zn 3d": 1, "the rest": 85}, "states_at_the_fermi_level_per_eV_per_atom_of_its_element": {"Cu 3d": 0.08, "Au 5d": 0.066, "Zn 3d": 0.005}}, "structure": {"cell": {"a": 8.442, "c": 3.852}, "sites": [["Cu", "2a", 0, 0, 0], ["Au", "8i", 0.3152, 0, 0], ["Zn", "8h", 0.3381, 0.3381, 0]], "relaxed_in": "r²SCAN", "starting_structure": "a calculated one from the Alexandria database"}, "ground_state": {"method": "r²SCAN", "program": "our DFT code", "energy_above_hull_meV_per_atom": 39, "magnetic_order": "none"}, "notes_on_the_results": {"notes": ["Within 1.5 eV of the Fermi level the density of states, per eV and atom and averaged over about 0.1 eV, is highest (0.30) at −0.85 eV. Within 1.5 eV of the Fermi level it is lowest (0.22) at +1.00 eV.", "The rest of the states lies in shells that aren't named, such as most elements' outer s, or in no orbital, as between the atoms. At the Fermi level it is so large that the named shells are a poor description. Most metals' empty p shells aren't projected on, so their neighbours' counts and shares take in part of that weight."]}, "run_times": {"this_property": ["Our DFT code, r²SCAN single point with density of states (9 atoms, 10×10×10 k-mesh, 19×19×19 k-mesh for the density of states): 22 s on 16 vCPUs (AMD EPYC)."]}}